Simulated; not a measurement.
{"formula": "Nb2NiCu", "space_group": "P4/mmm", "property": "orbital make-up of the electronic states", "method": {"name": "r²SCAN, with Löwdin's projections of the states", "program": "our DFT code", "known_error": "In our tests on 61 crystals, our DFT code and VASP agreed within 0.05 eV on a centre and 1 point on a share nine times in ten, but another choice of orbitals often changes a share by 10 to 60% of itself, and typically moves a centre by 0.1 eV, or by 0.3 for an early metal's d and 0.7 for a metal's p."}, "notes": ["Our DFT code projects the states on free atoms' orbitals, made orthogonal by Löwdin's method, and our own script averages over energy, so counts and shares are approximate.", "A shell's centre is the mean energy of the middle 80% of its filled states, over all its element's atoms, and its marks are the means around their 10% and 90% points. Its count includes its share of the bonds, so a formally empty shell has one too.", "Energies are from the Fermi level, and states are counted down to −12 eV, or −17 for Nb 4d. A shell may have gaps between its marks, so its centre is a mean and needn't be a level. Weight in a distant band can pull a mark far out, and the centre too.", "Densities of states are of both spins, and are converged to about 5%, except beside narrow peaks and in dips. Those at the Fermi level are averaged over about 0.1 eV, so beside a steep edge they take in its tail.", "The rest of the states lies in shells that aren't named, such as most elements' outer s, or in no orbital, as between the atoms. Most metals' empty p shells aren't projected on, so their neighbours' counts and shares take in part of that weight."], "structure": {"cell": {"a": 3.854, "c": 3.873}, "sites": [["Nb", "2e", 0, 0.5, 0.5], ["Ni", "1a", 0, 0, 0], ["Cu", "1c", 0.5, 0.5, 0]], "relaxed_in": "r²SCAN", "starting_structure": "a calculated one from the Alexandria database"}, "values": {"filled_shells": {"Nb 4d": {"electrons_per_atom": 4.4, "centre_eV": -2.34, "lower_mark_eV": -4.7, "upper_mark_eV": -0.4}, "Ni 3d": {"electrons_per_atom": 8.8, "centre_eV": -2.09, "lower_mark_eV": -3.5, "upper_mark_eV": -0.9}, "Cu 3d": {"electrons_per_atom": 9.6, "centre_eV": -3.55, "lower_mark_eV": -4.3, "upper_mark_eV": -2.1}}, "states_at_the_fermi_level_per_eV_per_atom": 0.76, "mean_states_per_eV_per_atom_in_ranges_from_the_fermi_level": {"−1.5 to 0 eV": 1.03, "−0.3 to 0 eV": 0.87, "0 to 0.3 eV": 0.75, "0 to 1.5 eV": 0.68}, "shares_at_the_fermi_level_percent": {"Nb 4d": 59, "Ni 3d": 23, "Cu 3d": 5, "the rest": 13}, "states_at_the_fermi_level_per_eV_per_atom_of_its_element": {"Nb 4d": 0.91, "Ni 3d": 0.69, "Cu 3d": 0.17}}, "ground_state": {"method": "r²SCAN", "program": "our DFT code", "energy_above_hull_meV_per_atom": 108, "magnetic_order": "none"}, "notes_on_the_results": {"notes": ["Within 1.5 eV of the Fermi level the density of states, per eV and atom and averaged over about 0.1 eV, is highest (1.38) at the lower end of that range. Within 1.5 eV of the Fermi level it is lowest (0.26) at the upper end of that range."]}, "run_times": {"this_property": ["Our DFT code, r²SCAN single point with density of states (4 atoms, 9×9×9 k-mesh, 17×17×17 k-mesh for the density of states): 17 s on 4 vCPUs (AMD EPYC)."]}}